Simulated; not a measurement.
{"subject": "Diffusion of one Mo adatom on Ir(111)", "series": ["Adatoms on Ir(111), in which the adatom changes", "Mo adatoms on metals' close-packed faces, in which the substrate's metal changes"], "substrate": "The cell has Ir₆₄ and one adatom, in 10.84 × 10.84 Å at 60°, and is 22.1 Å high. It was cut from the fcc crystal (a = 3.834 Å in r²SCAN+rVV10), with close-packed rows along x, and its lowest 32 atoms are held. The clean slab was relaxed in each semilocal method, also from one random shake, which found nothing lower by over 0.02 eV. No other reconstruction was tried, whatever the real face does.", "method": {"r²SCAN+rVV10": "Plane-wave PAW in the DFT code, with a cutoff of 570 eV (the middle of a smooth one), 3 × 3 k-points centred on Γ, Gaussian smearing of 0.15 eV extrapolated to zero, and a dipole correction. Sites and saddles were run without spin, unless a test of each found a lower magnetic state. Each site and saddle is converged to 0.03 eV/Å on DFT's own forces, and each saddle's DFT curvature along its path is negative or nearly zero, unless a doubt says otherwise. Forces had an SCF tolerance of 1e-6 eV an atom, which is looser than the default. Each energy had the default, and the program's search for lower electronic states.", "PBEsol": "Converged in the same way at its own lattice constant (-0.1%), with a cutoff of 420 eV. Its points began at r²SCAN+rVV10's, and it had no search of its own for other sites or paths.", "RPBE": "Converged in the same way at its own lattice constant (+1.4%), with a cutoff of 420 eV. Its points began at r²SCAN+rVV10's, and it had no search of its own for other sites or paths.", "search": "The learned potential PET-MAD-S v1.6.0 and then PET-OMAD-S v1.0.0, corrected to this case's 12 r²SCAN+rVV10 points, proposed the structures. From 6 unlike places it found 2 sites and traced 2 paths between sites, and 4 exchanges with one surface atom, of which DFT followed the lowest if it came within about 0.6 eV of the hops. Every energy here is DFT's, but which sites a saddle joins, and the stability of each point in other directions, rest on that corrected potential. An exchange that DFT didn't follow can still end far below the adatom's lowest site.", "left_out": "The energies have no zero-point or thermal part, and no spin–orbit coupling. The cell is neutral, and the surface has no defects but those named."}, "known_errors": ["Against 87 measured barriers on flat faces, mostly of metals, r²SCAN+rVV10's median error is 26% (0.08 eV), more often too high than too low, which misses our mark of 20%. Between cases that share an adatom or a substrate and differ by over 0.1 eV, it has the right order in 169 of 186 pairs, with a mean error of 47% of the mean difference. The measurements have errors too, and those of different laboratories sometimes differ severalfold. On the 67 that all three have, the median errors are 25% in r²SCAN+rVV10, 26% in PBEsol and 19% in RPBE.", "Against 26 measured adsorption energies of metal atoms, nearly all on metals, r²SCAN+rVV10's median error is 26% (0.53 eV; always guessing the measured median gives 15%), and it binds too strongly in 21. That misses our mark of 10%.", "A harder search from other starts, begun on another potential, was made for 24 random cases of this sort. It changed none of 31 barriers by over 0.03 eV, and 2 more had a value in only one of the searches. Rearranged structures are only met by chance, and it met one over 0.1 eV below the usual search's lowest in 1 of those cases. In one its lowest site was 1.6 eV (20%) higher.", "In 15 random cases on flat metals, two more layers with a finer k-mesh and more vacuum changed barriers by a mean of 0.01 eV (2% of their mean size) and at most 0.03 eV, and adsorption energies by a mean of 0.04 eV (1% or less of their mean size) and at most 0.14 eV. In 1 case the larger cell gave no barrier. In one more the two cells' lowest sites were unlike structures, 2.8 eV apart.", "In 11 random cases on flat metals, a wider cell changed barriers by a mean of 0.01 eV (3% of their mean size) and at most 0.07 eV, and adsorption energies by a mean of 0.04 eV (1% of their mean size) and at most 0.11 eV. In one more the two cells' lowest sites were unlike structures, 1.1 eV apart."], "meanings": "An adsorption energy is from the clean slab and the free atom, and is negative where the atom binds. A barrier for hopping is the highest saddle on the lowest route that was found from the adatom's lowest site to a copy of it, less that site's energy. A structure counts as rearranged, and not as a site, if an atom of the slab has left its place, or if the adatom lies over 2 Å below where it would touch the slab from above (by covalent radii).", "energies_eV": {"barrier for hopping, in the easiest direction": {"r²SCAN+rVV10": 0.575, "PBEsol": 0.589, "RPBE": 0.558}, "adsorption energy": {"r²SCAN+rVV10": -4.831, "PBEsol": -5.839, "RPBE": -4.587}}, "agreement_between_methods": ["The barrier for hopping spans 0.031 eV among these 3 methods, or 5% of their mean size.", "The adsorption energy spans 1.252 eV among these 3 methods, or 25% of their mean size.", "They agree on the sign of each energy that more than one of them gives."], "rates_per_second": {"about": "At 25, 100, 250 and 400 °C, for crossing one copy of that saddle from the site that its barrier counts from, by transition-state theory with no tunnelling or recrossing. Every method takes r²SCAN+rVV10's prefactors, which treat the adatom alone, on a held slab, as a quantum harmonic oscillator. The prefactors haven't been checked against measurements, and an error of 0.1 eV in a barrier changes a rate 49-fold at 25 °C and 5.6-fold at 400 °C.", "hopping, in the easiest direction": {"prefactor": "3.7e12, 3.7e12, 3.7e12, 3.7e12 (from vibrations of 4.3, 4.3 and 8.1 THz at the site, and 5.2 and 7.9 THz across the saddle)", "r²SCAN+rVV10": "7.1e2, 6.3e4, 1.1e7, 1.8e8", "PBEsol": "4.1e2, 4.1e4, 7.8e6, 1.4e8", "RPBE": "1.4e3, 1.1e5, 1.5e7, 2.4e8", "fastest_over_slowest": "3.3, 2.6, 2, 1.7"}}, "routes_in_r²SCAN+rVV10": {"barrier for hopping, in the easiest direction": "Routes of this height span the whole plane. On the corrected potential one of them has 2 moves, of 1.6 and 1.6 Å, and advances by (-2.7, 0.0) Å."}, "sites_and_saddles_in_r²SCAN+rVV10": {"lowest site": {"place": "an hcp hollow (above an atom of the second layer)", "nearest_neighbours_A": "3 Ir at 2.35", "height_over_the_clean_slab's_outermost_atom_A": 1.74, "most_displaced_atom_of_the_slab": "Ir, by 0.17 Å", "adatom's_Bader_charge_e": 0.83, "adatom's_Hirshfeld_moment_muB": 0.0, "change_in_the_work_function_eV": -1.02, "atoms_around_the_adatom_A": "Mo 0.00 0.00 0.00; Ir 0.00 -1.69 -1.63; Ir -1.46 0.84 -1.63; Ir 1.46 0.84 -1.63; Ir 0.00 3.16 -1.74; Ir 2.74 -1.58 -1.74; Ir -2.74 -1.58 -1.74; Ir 0.00 0.00 -3.90"}, "saddle of the hop": {"energy_over_the_lowest_site_eV": 0.575, "place": "a bridge", "nearest_neighbours_A": "2 Ir at 2.28", "height_over_the_clean_slab's_outermost_atom_A": 1.77, "most_displaced_atom_of_the_slab": "Ir, by 0.19 Å", "adatom's_Bader_charge_e": 0.81, "adatom's_Hirshfeld_moment_muB": 0.0, "change_in_the_work_function_eV": -1.03, "adatom's_rough_share_of_the_motion_along_the_path": 0.88, "atoms_around_the_adatom_A": "Mo 0.00 0.00 0.00; Ir -0.81 -1.29 -1.69; Ir 0.71 1.35 -1.69; Ir 1.95 -1.13 -1.63; Ir -2.10 1.22 -1.68; Ir 0.61 -3.53 -1.76; Ir 3.36 1.24 -1.76; Ir -0.75 0.43 -3.93; Ir -3.49 -1.14 -1.77; Ir -0.76 3.60 -1.77"}, "other site 1": {"energy_over_the_lowest_site_eV": 0.222, "place": "an fcc hollow (above no atom of the second layer)", "nearest_neighbours_A": "3 Ir at 2.34", "height_over_the_clean_slab's_outermost_atom_A": 1.8, "most_displaced_atom_of_the_slab": "Ir, by 0.19 Å", "adatom's_Bader_charge_e": 0.83, "adatom's_Hirshfeld_moment_muB": 0.0, "change_in_the_work_function_eV": -1.01, "atoms_around_the_adatom_A": "Mo 0.00 0.00 0.00; Ir 0.00 1.68 -1.64; Ir 1.45 -0.84 -1.64; Ir -1.45 -0.84 -1.64; Ir 2.75 1.59 -1.78; Ir 0.00 -3.17 -1.79; Ir -2.75 1.59 -1.79"}}, "clean_surface": {"work_function_eV": {"r²SCAN+rVV10": 5.57, "PBEsol": 5.57, "RPBE": 5.31}, "top_layer's_d_band_centre_from_the_Fermi_level_eV": {"r²SCAN+rVV10": {"Ir": -2.32}}}, "free_atom": {"moment_muB": {"r²SCAN+rVV10": 6.0, "PBEsol": 6.0, "RPBE": 6.0}}, "run_times": ["r²SCAN+rVV10 relaxation of a bulk metal in the DFT code (1 atoms): 12 s on 8 vCPUs (AMD EPYC).", "r²SCAN+rVV10 relaxation of a clean slab (64 atoms): 551 s on 16 vCPUs (AMD EPYC).", "search for sites and paths on the learned potential PET-MAD-S v1.6.0 (65 atoms): 147 s on 8 vCPUs (Intel Xeon).", "r²SCAN+rVV10 single points that steer the search in the DFT code, 2 runs (65 atoms): 202 to 219 s each on 16 vCPUs (AMD EPYC).", "search for sites and paths on the learned potential PET-OMAD-S v1.0.0, corrected to the DFT points so far, 2 runs (65 atoms): 118 to 136 s each on 8 vCPUs (AMD EPYC).", "r²SCAN+rVV10 points that settle a minimum, and its search for lower states, in the DFT code, 2 runs (65 atoms): 544 to 752 s each on 16 vCPUs (AMD EPYC).", "r²SCAN+rVV10 points that settle a saddle, and its search for lower states, in the DFT code (65 atoms): 749 s on 16 vCPUs (AMD EPYC).", "r²SCAN+rVV10 single point of a clean slab, with the search for lower states, in the DFT code (64 atoms): 474 s on 16 vCPUs (AMD EPYC).", "r²SCAN+rVV10 states of a free atom in the DFT code (1 atoms): 34 s on 8 vCPUs (AMD EPYC).", "r²SCAN+rVV10 single points for the adatom's vibrations in the DFT code, 2 runs (65 atoms): 343 to 369 s each on 16 vCPUs (AMD EPYC).", "PBEsol relaxation of a bulk metal in the DFT code (1 atoms): 8 s on 8 vCPUs (AMD EPYC).", "PBEsol relaxation of a clean slab, 2 runs (64 atoms): 17 to 185 s each on 16 vCPUs (AMD EPYC).", "PBEsol single point of a clean slab, with the search for lower states, in the DFT code (64 atoms): 175 s on 16 vCPUs (AMD EPYC).", "PBEsol states of a free atom in the DFT code (1 atoms): 10 s on 8 vCPUs (AMD EPYC).", "PBEsol points that settle a minimum, and its search for lower states, in the DFT code, 2 runs (65 atoms): 225 to 250 s each on 16 vCPUs (AMD EPYC).", "PBEsol points that settle a saddle, and its search for lower states, in the DFT code (65 atoms): 297 s on 16 vCPUs (AMD EPYC).", "RPBE relaxation of a bulk metal in the DFT code (1 atoms): 9 s on 8 vCPUs (AMD EPYC).", "RPBE relaxation of a clean slab, 2 runs (64 atoms): 16 to 190 s each on 16 vCPUs (AMD EPYC).", "RPBE single point of a clean slab, with the search for lower states, in the DFT code (64 atoms): 210 s on 16 vCPUs (AMD EPYC).", "RPBE states of a free atom in the DFT code (1 atoms): 9 s on 8 vCPUs (AMD EPYC).", "RPBE points that settle a minimum, and its search for lower states, in the DFT code, 2 runs (65 atoms): 303 to 319 s each on 16 vCPUs (AMD EPYC).", "RPBE points that settle a saddle, and its search for lower states, in the DFT code (65 atoms): 361 s on 16 vCPUs (AMD EPYC)."]}